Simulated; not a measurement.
{"formula": "NiPd5Ga2", "space_group": "Pbam", "property": "orbital make-up of the electronic states", "method": {"name": "r²SCAN, with Löwdin's projections of the states", "program": "our DFT code", "known_error": "In our tests on 61 crystals, our DFT code and VASP agreed within 0.05 eV on a centre and 1 point on a share nine times in ten, but another choice of orbitals often changes a share by 10 to 60% of itself, and typically moves a centre by 0.1 eV, or by 0.3 for an early metal's d and 0.7 for a metal's p."}, "notes": ["Our DFT code projects the states on free atoms' orbitals, made orthogonal by Löwdin's method, and our own script averages over energy, so counts and shares are approximate.", "A shell's centre is the mean energy of the middle 80% of its filled states, over all its element's atoms, and its marks are the means around their 10% and 90% points. Its count includes its share of the bonds, so a formally empty shell has one too.", "Energies are from the Fermi level, and states are counted down to −12 eV, or −17 for Ga 4s and Ga 4p. A shell may have gaps between its marks, so its centre is a mean and needn't be a level. Weight in a distant band can pull a mark far out, and the centre too.", "Densities of states are of both spins, and are converged to about 5%, except beside narrow peaks and in dips. Those at the Fermi level are averaged over about 0.1 eV, so beside a steep edge they take in its tail.", "The rest of the states lies in shells that aren't named, such as most elements' outer s, or in no orbital, as between the atoms. Most metals' empty p shells aren't projected on, so their neighbours' counts and shares take in part of that weight.", "The remaining notes are on the crystal's structure and ground state.", "r²SCAN can give a metal moments that are too large, or that the real one lacks, and can choose the wrong order."], "values": {"filled_shells": {"Ni 3d": {"electrons_per_atom": 8.7, "centre_eV": -2.02, "lower_mark_eV": -4.2, "upper_mark_eV": -0.7}, "Pd 4d": {"electrons_per_atom": 9.3, "centre_eV": -3.06, "lower_mark_eV": -5.0, "upper_mark_eV": -1.2}, "Ga 4s": {"electrons_per_atom": 1.2, "centre_eV": -6.85, "lower_mark_eV": -8.8, "upper_mark_eV": -1.0}, "Ga 4p": {"electrons_per_atom": 2.0, "centre_eV": -4.04, "lower_mark_eV": -6.3, "upper_mark_eV": -1.1}}, "states_at_the_fermi_level_per_eV_per_atom": 0.48, "mean_states_per_eV_per_atom_in_ranges_from_the_fermi_level": {"−1.5 to 0 eV": 1.01, "−0.3 to 0 eV": 0.47, "0 to 0.3 eV": 0.54, "0 to 1.5 eV": 0.35}, "shares_at_the_fermi_level_percent": {"Pd 4d": 35, "Ni 3d": 33, "Ga 4p": 11, "Ga 4s": 7, "the rest": 14}, "states_at_the_fermi_level_per_eV_per_atom_of_its_element": {"Ni 3d": 1.27, "Pd 4d": 0.27, "Ga 4s": 0.14, "Ga 4p": 0.21}}, "structure": {"cell": {"a": 5.378, "b": 10.593, "c": 3.982}, "sites": [["Ni", "2a", 0, 0, 0], ["Pd", "2c", 0, 0.5, 0], ["Pd", "4g", 0.0821, 0.2349, 0], ["Pd", "4h", 0.2024, 0.8875, 0.5], ["Ga", "4h", 0.193, 0.6319, 0.5]], "relaxed_in": "r²SCAN", "starting_structure": "a calculated one from the Alexandria database"}, "ground_state": {"method": "r²SCAN", "program": "our DFT code", "energy_above_hull_meV_per_atom": 66, "magnetic_order": "ferromagnetic"}, "notes_on_the_results": {"notes": ["Within 1.5 eV of the Fermi level the density of states, per eV and atom and averaged over about 0.1 eV, is highest (1.66) at the lower end of that range. Within 1.5 eV of the Fermi level it is lowest (0.18) at +0.75 eV."]}, "run_times": {"this_property": ["Our DFT code, r²SCAN single point with density of states (16 atoms, 252 k-points, 1,428-point k-mesh for the density of states, spin-polarised): 16 min on 16 vCPUs (Intel Xeon)."]}}